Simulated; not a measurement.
{"formula": "Ni3Pt0.5Al0.5", "space_group": "Pm-3m", "property": "random alloy", "of": {"alloy": "Ni3Pt1-xAlx", "x": 0.5}, "method": {"name": "r²SCAN on a special quasirandom cell of 64 atoms, at 0 K and without the entropy of mixing", "program": "The DFT code, and icet 4.0 for the arrangement", "known_error": "We have no test on such alloys, and in our tests on eight alloys of two metals, the mixing energy missed the measured or fitted one by 17 meV per atom on average, and by 48 in Cu–Au."}, "notes": ["In our tests on metals, r²SCAN made strong magnets' moments 14% too large on average, and gave moments to many that have no magnetic order, which can also shift a mixing energy.", "Spin–orbit coupling is left out, though it is strong on Pt, and can change or remove the moments, and with them the order and any gap.", "The distances are means over each shared site's 12 nearest atoms.", "The formation energy is relative to ferromagnetic fcc Ni, fcc Al and fcc Pt."], "values": {"mixing_energy_meV_per_atom": 32.9, "interaction_parameter_eV_per_shared_site": 0.526, "formation_energy_eV_per_atom": -0.224, "net_spin_moment_μB_per_atom": 0.43, "mean_sizes_of_spin_moments_in_atomic_spheres_μB": {"Ni": 0.6, "Pt": 0.28}, "density_g_per_cm3": 10.41, "volume_Å3_per_atom": 11.45, "volume_above_vegards_law_percent": 0.2, "mean_nearest_neighbour_distances_Å": {"Ni–Pt": 2.55, "Ni–Al": 2.51}}, "structure": {"cell": {"a": 3.577}, "sites": [["Ni", "3c", 0, 0.5, 0.5], [{"Pt": 0.5, "Al": 0.5}, "1a", 0, 0, 0]], "relaxed_in": "r²SCAN", "starting_structure": "one between the relaxed Ni3Pt and Ni3Al, both begun in the structure of Ni3Pt, which is a calculated one from the Materials Project"}, "ground_state": {"method": "r²SCAN", "program": "dft", "energy_above_hull_meV_per_atom": 72}, "notes_on_the_results": {"notes": ["Among measured and predicted phases the hull is of Ni2PtAl (P4/mmm) and Ni, and lies 39 meV per atom below the end members in this structure, from which the mixing energy is taken.", "The mixing energy takes the end members on the cell's own k-points, and would be 33.2 meV per atom with them on their usual meshes. In our tests on small cells of metals, the k-points left errors of up to 4 meV per atom in the mixing energy.", "The cell's spins were started in the ferromagnetic order that was found for Ni3Pt, but any on Al as they lie in Ni3Al. No other start was tried, so a lower state may exist, and a real alloy's spins may be disordered. The mixing energy is taken from each end member's own lowest state, which for Ni3Al is ferromagnetic.", "The structure is the supercell's average, in Ni3Pt's symmetry, and the atoms lie up to 0.05 Å from its sites. A learned potential took the relaxation's first steps, and DFT finished it."]}, "run_times": {"this_property": ["r²SCAN single point, 10 runs: from 4 s (4 atoms, 11×11×11 k-mesh, light settings) to 36 s (8 atoms, 512 k-points, spin-polarised, light settings) on 4 vCPUs, summing to 2.9 min.", "r²SCAN single point (16 atoms, 256 k-points, spin-polarised, light settings): 5 s on 16 vCPUs (AMD EPYC).", "r²SCAN relaxation (4 atoms, 864 k-points, spin-polarised, 4 steps): 11 s on 4 vCPUs (Intel Xeon).", "r²SCAN relaxation, 2 runs (spin-polarised): 5 s (8 atoms, 432 k-points, 5 steps) and 7 s (4 atoms, 4,394 k-points, 4 steps) on 16 vCPUs (AMD EPYC).", "r²SCAN single point, 3 runs (4 atoms, 11×11×11 k-mesh, spin-polarised, light settings): 11 to 66 s each on 4 vCPUs, summing to 1.9 min.", "r²SCAN single point with band energies (4 atoms, 4,394 k-points, bands at 176 k-points, spin-polarised): 27 s on 4 vCPUs (Intel Xeon).", "r²SCAN single point with density of states (4 atoms, 2,916 k-points, spin-polarised): 17 s on 4 vCPUs (Intel Xeon).", "r²SCAN+SOC single point with density of states (4 atoms, 2,916 k-points): 52 s on 16 vCPUs (AMD EPYC).", "The learned potential PET-OMat, first guess at the structure, which DFT may not use (4 atoms): 9 s on 4 vCPUs (AMD EPYC).", "r²SCAN single point, 11 runs: from 4 s (4 atoms, 256 k-points, spin-polarised) to 22 s (8 atoms, 512 k-points, spin-polarised, light settings) on 4 vCPUs, summing to 1.9 min.", "r²SCAN single point, 2 runs (spin-polarised): 8 s (16 atoms, 256 k-points, light settings) and 11 min (64 atoms, 5×5×5 k-mesh) on 16 vCPUs (AMD EPYC).", "r²SCAN relaxation, 2 runs (4 atoms): 11 s (864 k-points, spin-polarised, 5 steps) and 12 s (4,394 k-points, 6 steps) on 4 vCPUs.", "r²SCAN relaxation, 2 runs (spin-polarised, 4 steps): 7 s (4 atoms, 4,394 k-points) and 6.2 min (64 atoms, 60 k-points) on 16 vCPUs (AMD EPYC).", "r²SCAN single point with band energies (4 atoms, 4,394 k-points, bands at 176 k-points, spin-polarised): 19 s on 4 vCPUs (AMD EPYC).", "The learned potential PET-OMat, relaxations of the shaken end members, with the choice of their supercell (64 atoms): 14 s on 4 vCPUs (AMD EPYC).", "icet and the learned potential PET-OMat, search for a special quasirandom structure, and its relaxation to start DFT from (64 atoms): 14 s on 4 vCPUs (AMD EPYC).", "Together these used 5.6 vCPU-hours.", "Of these, the runs added for a random alloy's supercell (methods run: r²SCAN, a learned potential) used 5.4 vCPU-hours.", "A calculation may also rest on runs that weren't added for it.", "Its runs, timed or not, include those on its pure end members."]}}